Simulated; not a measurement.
{"material": "amorphous Si₃N₄", "defect": "Si in place of N", "method": "These results are calculated by density functional theory, in the hybrid HSE06 unless a key names another functional. The film is modelled by 6 periodic cells, with no surface, which were chosen from 32 for a low energy, a wide gap and few dangling bonds. First learned NEP potentials quenched them from the melt at about 20 K/ps and a chosen density, with springs against gas molecules, and the learned PET-MAD-S 1.6 annealed those. r²SCAN then aged each by keeping whichever of over 100 local disturbances lowered it, and r²SCAN+rVV10 relaxed it to zero stress. Plain r²SCAN then relaxed its atoms once more. Each site is a random N atom of a cell. The film only relaxes about the defect, and isn't melted or annealed with it, so an impurity that was there during growth may be bonded otherwise. Our plane-wave PAW DFT code relaxed each charge at fixed volume and spin, first in r²SCAN (500 eV) from distorted starts and from the neighbouring charges' structures, and then in HSE06 (450 eV) from the best of those, at Γ. Spin–orbit coupling and zero-point motion are left out. Charged cells have Kumagai and Oba's correction, and vertical levels that of Gake et al., both in our own code, with the film's dielectric constants from perturbation theory in r²SCAN, at Γ in one to three of its cells.", "known_error": "In our tests, mostly on vacancies, H and main-group guests in oxides and nitrides, a site's thermodynamic level in HSE06 moved by 0.05 eV in VASP at the same structures (root mean square), by 0.2 in a cell four times as large, and by 0.2 with 60% more starts, which moved a mean of six sites by 0.1. Most hardly moved, and a few by 1 eV or more. Those starts moved HSE06's vertical levels by 0.4 eV, and formation energies in both HSE06 and r²SCAN by 0.2, apart from two sites in Si₃N₄. Where we compared them, HSE06's gaps of such cells lay from about 1.5 eV under measured ones (SiO₂ and AlN) to about 1 over (Nb₂O₅), so whether a level near an edge is in a real film's gap isn't settled.", "check_against_measurements": "We found no measured level of an identified defect in an amorphous nitride. In HSE06, eleven vertical levels in amorphous oxides were 0.9 eV from measured absorption, photoemission and detrapping energies (root mean square), which misses our bar of 0.6, though an absorption also has the attraction that these leave out. The error in a change was 1.2 eV, against 2.1 for predicting none. HSE06's thermodynamic levels in two silicate glasses failed against redox potentials in melts: under 80% of pairs were in order, and changes were worse than predicting none. A melt compensates each charge and these cells don't, and the errors follow the defect's charge, by about 1 eV for each unit.", "warnings": ["Some of these results are doubtful; see the notes after them."], "definitions": "A level is the Fermi level at which two relaxed charges are equal in energy, whatever barrier lies between them. A vertical level keeps the atoms of its first charge, and has no attraction between electron and hole. Each method's edges are its own highest filled and lowest empty levels of the same cell with nothing added. They can be tail states, and they and the film's own traps can lie on the miscoordinated atoms that a fast quench leaves. U is the level at which a charge gains an electron less that at which it loses one. It is given only at sites where every carrier is on or beside the defect, so its mean needn't be the difference of the mean levels. A carrier counts as spread if under about half of it lies in a sphere of 15 atoms' volume. So small a cell can't hold a shallow, hydrogen-like state. A state with no unpaired electron is spin-restricted. Each method has its own state of each charge, which is the lowest that it found, except that one with a spread carrier has to be 0.7 eV lower to count, and one with a carrier trapped elsewhere 0.5 eV. Charges that weren't tried can be lower, as the film itself can trap further carriers. A bond is any contact within 0.45 Å of the covalent radii's sum that no third atom bridges at over 80°. Formation energies have the Fermi level at the method's own valence edge, and exchange atoms with Si and N₂ molecules. They leave out what the glass itself gained, where undoing the defect shows a gain. An atom's spin or share is that in its Voronoi cell.", "charges_tried": ["+2", "+1", "0", "−1"], "site": "2 of 6", "place_angstrom": [9.88, 0.44, 2.74], "bonds_of_the_N_that_was_there_in_r2scan": "Si at 1.64, Si at 1.65 Å", "the_host_cells_atoms_by_number_of_bonds_in_r2scan": {"N": {"2": 1, "3": 60, "4": 3}, "Si": {"4": 46, "5": 2}}, "structure_before_relaxing_made_from_the_r2scan_host": {"lattice_angstrom": [[10.619, -0.158, -0.106], [-0.158, 10.69, -0.141], [-0.106, -0.141, 10.479]], "positions_angstrom": {"N1": [0.55, 4.46, 7.62], "N2": [4.6, 6.64, 1.6], "N3": [0.06, 0.04, 9.48], "N4": [8.17, 7.61, 5.54], "N5": [5.01, 1.41, 7.91], "N6": [9.99, 6.92, 7.73], "N7": [3.79, 0.19, 2.84], "N8": [1.54, 6.43, 2.78], "N9": [5.34, 2.45, 2.53], "N10": [9.63, 4.79, 9.61], "N11": [8.57, 9.39, 0.23], "N12": [2.85, 2.61, 3.83], "N13": [8.96, 4.4, 1.33], "N14": [6.06, 8.9, 1.23], "N15": [9.39, 5.34, 3.94], "N16": [0.97, 1.73, 7.36], "N17": [8.9, 1.53, 7.37], "N18": [7.3, 2.91, 9.3], "N19": [1.65, 4.62, 5.12], "N20": [2.07, 8.1, 8.61], "N21": [0.48, 9.07, 1.73], "N22": [0.34, 3.34, 2.8], "N23": [2.88, 5.61, 7.9], "N24": [4.03, 3.67, 6.18], "N25": [1.42, 6.94, 6.08], "N26": [4.28, 9.87, 5.14], "N27": [3.47, 9.45, 0.34], "N28": [5.15, 1.53, 4.97], "N29": [1.36, 10.52, 4.1], "N30": [-0.05, 8.21, 4.43], "N31": [8.09, 2.64, 3.16], "N32": [10.11, 2.69, 4.92], "N33": [9.4, 1.93, 0.3], "N34": [3.03, 3.09, 8.62], "N35": [6.72, 2.96, 6.47], "N36": [8.3, 8.12, 2.8], "N37": [1.63, 1.11, 1.49], "N38": [6.93, 7.29, 7.66], "N39": [3.98, 5.3, 3.74], "N40": [2.85, 8.22, 4.15], "N41": [4.43, 7.19, 9.51], "N42": [4.89, 9.41, 8.45], "N43": [5.58, 4.73, 8.1], "N44": [5.77, 7.71, 4.06], "N45": [2.2, 6.57, 0.4], "N46": [4.1, 1.62, 0.25], "N47": [9.72, 0.06, 5.54], "N48": [6.36, 5.55, 5.37], "N49": [7.35, 0.08, 9.34], "N50": [6.81, -0.2, 6.52], "N51": [6.74, 5.3, 2.7], "N52": [0.83, 9.57, 6.78], "N53": [7.0, 0.95, 1.13], "N54": [2.98, 3.95, 1.55], "N55": [4.83, 7.48, 6.45], "N56": [7.17, 5.92, -0.07], "N57": [9.87, 6.99, 0.83], "N58": [8.34, 4.55, 7.32], "N59": [5.41, 4.22, 0.36], "N60": [8.78, 9.35, 7.65], "N61": [2.68, 0.18, 8.81], "N62": [6.59, 10.54, 3.47], "N63": [0.72, 2.88, 10.04], "Si64": [0.19, 9.79, 5.16], "Si65": [4.62, 8.1, 0.63], "Si66": [0.58, 10.62, 2.52], "Si67": [3.36, 0.32, 1.18], "Si68": [1.91, 2.86, 2.38], "Si69": [5.16, 2.37, 6.41], "Si70": [6.01, 0.01, 8.06], "Si71": [3.22, 4.07, 4.69], "Si72": [8.54, 7.73, 7.23], "Si73": [5.89, 0.03, 5.09], "Si74": [6.84, 1.52, 2.72], "Si75": [4.31, 8.19, 5.04], "Si76": [7.69, 1.59, 10.31], "Si77": [8.51, -0.06, 6.72], "Si78": [5.98, 5.63, 1.19], "Si79": [5.6, 5.83, 3.87], "Si80": [3.21, 9.35, 9.07], "Si81": [0.13, 4.29, 4.31], "Si82": [1.45, 7.29, 4.33], "Si83": [6.7, 8.83, 2.92], "Si84": [3.69, 1.57, 9.02], "Si85": [9.71, 1.98, 3.33], "Si86": [8.93, 9.93, 9.21], "Si87": [9.95, 3.58, 0.15], "Si88": [8.23, 4.39, 2.87], "Si89": [1.65, 5.39, 6.66], "Si90": [4.47, 3.08, 1.15], "Si91": [3.94, 4.32, 7.79], "Si92": [1.3, 3.11, 8.44], "Si93": [10.22, 1.64, 6.21], "Si94": [6.99, 10.07, 0.37], "Si95": [4.25, 1.71, 3.57], "Si96": [9.39, 8.5, 1.46], "Si97": [3.05, 5.73, 2.02], "Si98": [9.09, 7.19, 4.14], "Si99": [6.51, 7.19, 5.89], "Si100": [0.37, 1.46, 0.15], "Si101": [1.14, 0.17, 8.07], "Si102": [8.85, 5.76, 0.32], "Si103": [7.93, 2.86, 7.65], "Si104": [2.77, 6.66, 9.3], "Si105": [0.94, 7.31, 1.36], "Si106": [5.31, 7.75, 8.09], "Si107": [6.71, 4.64, 6.7], "Si108": [2.96, 9.94, 4.0], "Si109": [6.38, 4.36, 9.57], "Si110": [0.9, 7.96, 7.35], "Si111": [9.78, 5.19, 8.0], "Si112": [9.88, 0.44, 2.74]}}, "gap_in_hse06_ev": 4.48, "gap_in_r2scan_ev": 3.59, "levels": [{"charges": "+2/+1", "above_valence_edge_in_hse06_ev": 1.36, "below_conduction_edge_in_hse06_ev": 3.12, "above_valence_edge_in_r2scan_ev": 0.83}, {"charges": "+1/0", "above_valence_edge_in_hse06_ev": 2.77, "below_conduction_edge_in_hse06_ev": 1.71, "above_valence_edge_in_r2scan_ev": 2.06, "notes_on_hse06": ["Here the spin changes on the atoms beside the Si, and hardly on the Si itself."]}, {"charges": "0/−1", "above_valence_edge_in_hse06_ev": 2.24, "below_conduction_edge_in_hse06_ev": 2.24, "above_valence_edge_in_r2scan_ev": 1.7, "notes_on_hse06": ["Here the spin changes on the atoms beside the Si, and hardly on the Si itself."]}, {"charges": "+1/−1", "above_valence_edge_in_hse06_ev": 2.51, "below_conduction_edge_in_hse06_ev": 1.97, "above_valence_edge_in_r2scan_ev": 1.88}], "vertical_levels": [{"from_charge": "+2", "to_charge": "+1", "above_valence_edge_in_hse06_ev": 2.26, "below_conduction_edge_in_hse06_ev": 2.21}, {"from_charge": "+1", "to_charge": "+2", "above_valence_edge_in_hse06_ev": 0.48, "below_conduction_edge_in_hse06_ev": 3.99}, {"from_charge": "−1", "to_charge": "0", "above_valence_edge_in_hse06_ev": 1.5, "below_conduction_edge_in_hse06_ev": 2.98}], "u_by_charge_in_hse06_ev": {"+1": 1.41, "0": -0.53}, "states_in_hse06": [{"charge": "+2", "unpaired_electrons": 1, "carriers": "on or beside the defect", "lowest_of_the_charges_tried_at_fermi_levels": "below 1.36 eV", "formation_energy_in_r2scan_ev": 2.46, "correction_included_in_hse06_ev": 1.06, "bonds_of_the_added_Si": "N at 1.89, Si at 2.21, Si at 2.33 Å", "new_bonds_between_anions": ["N47–Si112 at 1.89 Å"], "atoms_with_most_spin": [{"atom": "Si112", "spin": 0.48}, {"atom": "N62", "spin": 0.13, "from_the_added_atom_angstrom": 2.5, "bonds": "Si at 1.74, Si at 1.86, Si at 1.99 Å"}], "unpaired_electrons_tried_in_either_method": [1, 3], "starts": {"HSE06": 2, "r²SCAN": 12}, "largest_force_ev_per_angstrom": 0.032, "relaxed_positions_of_atoms_that_moved_over_0.15_angstrom": {"N31": [7.96, 2.82, 3.19], "N32": [10.05, 2.86, 5.01], "N33": [9.42, 1.89, 0.47], "N47": [9.69, 0.01, 5.33], "Si66": [0.65, 10.47, 2.55], "Si85": [9.58, 2.26, 3.42], "Si112": [9.32, 0.07, 3.48]}}, {"charge": "+1", "unpaired_electrons": 0, "carriers": "on or beside the defect", "lowest_of_the_charges_tried_at_fermi_levels": "above 1.36 eV and below 2.51 eV", "formation_energy_in_r2scan_ev": 3.28, "correction_included_in_hse06_ev": 0.32, "bonds_of_the_added_Si": "N at 2.03, Si at 2.19, Si at 2.27 Å", "new_bonds_between_anions": ["N47–Si112 at 2.03 Å"], "other_minima": [{"uncorrected_energy_over_this_in_hse06_ev": 0.12, "unpaired_electrons": 0}], "unpaired_electrons_tried_in_either_method": [0, 2], "starts": {"HSE06": 3, "r²SCAN": 21}, "largest_force_ev_per_angstrom": 0.021, "relaxed_positions_of_atoms_that_moved_over_0.15_angstrom": {"N31": [7.99, 2.78, 3.18], "N33": [9.43, 1.89, 0.48], "N47": [9.7, 0.03, 5.3], "Si85": [9.64, 2.22, 3.37], "Si112": [9.34, 0.05, 3.29]}}, {"charge": "0", "unpaired_electrons": 1, "carriers": "on or beside the defect", "formation_energy_in_r2scan_ev": 5.34, "bonds_of_the_added_Si": "N at 1.72, Si at 2.31, Si at 2.31, Si at 2.40 Å", "new_bonds_between_anions": ["N62–Si112 at 1.72 Å"], "atoms_with_most_spin": [{"atom": "Si66", "spin": 0.41, "from_the_added_atom_angstrom": 3.4, "bonds": "N at 1.72, N at 1.76, N at 1.87 Å"}, {"atom": "Si74", "spin": 0.14, "from_the_added_atom_angstrom": 2.3, "bonds": "N at 1.71, N at 1.72, N at 1.77, Si at 2.31 Å"}], "other_minima": [{"uncorrected_energy_over_this_in_hse06_ev": 0.05, "unpaired_electrons": 1}], "unpaired_electrons_tried_in_either_method": [1], "starts": {"HSE06": 2, "r²SCAN": 19}, "largest_force_ev_per_angstrom": 0.038, "relaxed_positions_of_atoms_that_moved_over_0.15_angstrom": {"N9": [5.24, 2.63, 2.56], "N13": [9.11, 4.59, 1.3], "N14": [6.05, 8.9, 1.46], "N31": [8.08, 3.05, 3.11], "N33": [9.39, 1.94, 0.46], "N36": [8.36, 7.92, 2.77], "N44": [5.69, 7.51, 4.11], "N49": [7.51, 0.26, 9.2], "N53": [6.84, 1.18, 1.01], "N57": [9.92, 7.08, 0.6], "N62": [6.85, 9.86, 4.04], "Si70": [6.07, 0.08, 8.19], "Si73": [5.88, -0.12, 5.24], "Si74": [6.84, 1.99, 2.58], "Si83": [6.71, 8.47, 3.05], "Si85": [9.53, 2.13, 3.42], "Si88": [8.34, 4.69, 2.8], "Si94": [7.19, 10.21, 1.12], "Si102": [8.88, 5.82, 0.18], "Si112": [8.1, 0.2, 3.34]}}, {"charge": "−1", "unpaired_electrons": 0, "lowest_of_the_charges_tried_at_fermi_levels": "above 2.51 eV", "formation_energy_in_r2scan_ev": 7.04, "correction_included_in_hse06_ev": 0.07, "bonds_of_the_added_Si": "N at 1.72, Si at 2.22, Si at 2.29, Si at 2.36 Å", "new_bonds_between_anions": ["N62–Si112 at 1.72 Å"], "other_minima": [{"uncorrected_energy_over_this_in_hse06_ev": 0.26, "unpaired_electrons": 0}], "unpaired_electrons_tried_in_either_method": [0], "starts": {"HSE06": 2, "r²SCAN": 11}, "largest_force_ev_per_angstrom": 0.025, "relaxed_positions_of_atoms_that_moved_over_0.15_angstrom": {"N9": [5.22, 2.66, 2.56], "N11": [8.49, 9.52, 0.32], "N13": [9.12, 4.62, 1.31], "N14": [6.02, 8.9, 1.47], "N21": [0.4, 9.16, 1.82], "N26": [4.19, 9.78, 5.23], "N31": [8.14, 2.96, 3.02], "N33": [9.4, 1.96, 0.45], "N36": [8.34, 7.91, 2.79], "N44": [5.67, 7.49, 4.11], "N49": [7.53, 0.29, 9.17], "N50": [6.79, -0.11, 6.67], "N53": [6.81, 1.21, 0.97], "N57": [9.92, 7.14, 0.61], "N62": [6.76, 9.81, 4.1], "Si66": [0.52, 10.77, 2.59], "Si70": [6.08, 0.09, 8.21], "Si73": [5.83, -0.13, 5.28], "Si74": [6.8, 1.98, 2.56], "Si83": [6.68, 8.47, 3.06], "Si88": [8.34, 4.61, 2.8], "Si94": [7.15, 10.25, 1.17], "Si102": [8.89, 5.86, 0.19], "Si112": [7.9, 0.26, 3.41]}}], "notes_on_the_results": {"warnings": ["In Si₃N₄, in both HSE06 and r²SCAN, a longer search lowered a few sites of defects in place of N by 2 eV or more, as the network rebonded about them, so these formation energies are the least settled."]}}